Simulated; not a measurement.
{"formula": "CuCrZrS4", "space_group": "Cm", "property": "Bader charges", "method": {"name": "r²SCAN, with Bader's analysis of the density", "program": "our DFT code", "known_error": "In our tests on over 100 crystals, our DFT code's and VASP's mean charges of an element differed by 0.01 e in the median, and by about 0.3 e at most, in perchlorates, where our DFT code's match a calculation with all the electrons."}, "notes": ["Sites are numbered by element in the order of the structure's list, and are given only where an element's atoms differ by 0.05 e or more.", "A Bader charge is not an oxidation state: in a salt it's usually smaller, and in an alloy it also counts how the atoms share the space.", "Our own script averages the atoms' charges, and gives any maximum of the density on a bond between two like atoms of a non-metal or metalloid to those atoms.", "The remaining notes are on the crystal's structure and ground state.", "r²SCAN can choose the wrong magnetic order, or give one to a crystal that really has none."], "caution": "The crystal's structure or ground state is in some doubt; see the notes after the results.", "structure": {"cell": {"a": 12.549, "b": 3.599, "c": 6.189, "beta": 98.67}, "sites": [["Cu", "2a", 0, 0, 0], ["Cr", "2a", 0.2179, 0, 0.0656], ["Zr", "2a", 0.712, 0, 0.5578], ["S", "2a", 0.0973, 0, 0.7097], ["S", "2a", 0.3265, 0, 0.4224], ["S", "2a", 0.5959, 0, 0.1819], ["S", "2a", 0.8229, 0, 0.9479]], "relaxed_in": "r²SCAN", "starting_structure": "a calculated one from the Alexandria database"}, "values": {"mean_charges_e": {"Cu": 0.59, "Cr": 1.38, "Zr": 2.19, "S": -1.04}, "charges_of_unlike_sites_e": {"S1": -1.07, "S2": -1.05, "S3": -1.04, "S4": -1.0}, "mean_basin_volumes_Å3": {"Cu": 14.2, "Cr": 9.8, "Zr": 12.3, "S": 25.5}}, "ground_state": {"method": "r²SCAN", "program": "our DFT code", "energy_above_hull_meV_per_atom": 52, "magnetic_order": "antiferromagnetic"}, "notes_on_the_results": {"notes": ["The remaining notes are on the crystal's structure and ground state.", "The crystal lies 52 meV per atom above another structure of this formula, one from the Materials Project in space group Imma.", "Without a U, the gap in r²SCAN of a compound with moments on an open d shell can be several times too narrow."]}, "run_times": {"this_property": ["Our DFT code, r²SCAN single point with Bader charges (14 atoms, 144 k-points, spin-polarised): 30 s on 16 vCPUs (AMD EPYC)."]}}